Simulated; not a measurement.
{"fragment": "CCO", "formula": "C2O", "covered_by": "O*, 6 in the cell, or 5.6 a nm²", "face": "Rh(211)", "about": "Part of a network of reactions for the thermal atomic layer deposition of Rh on itself. The slab was cut from the crystal at rev-vdW-DF2's lattice (a = 3.811 Å), and is 8.4 Å thick, with its lowest 50% of atoms held. It has (111) terraces three atoms wide, between (100) steps. In rev-vdW-DF2's tests of this slab with Cl, CO and an adatom, a finer k-mesh than the energies' moved an energy of adsorption by up to 0.02 eV (1.3%), a wider cell (where the site was the same) by 0.006 eV (0.4%), and more held layers by 0.03 eV (1.7%), where the percentages are of those energies' mean size. The clean slab has no moment in rev-vdW-DF2, but r²SCAN+rVV10 has a magnetic state that is 2 meV an atom lower, which isn't used.", "method": "Plane-wave PAW DFT in our DFT code. rev-vdW-DF2 made the structures and vibrations, from starts that learned potentials proposed, and r²SCAN+rVV10, optB88-vdW and RPBE are single points on those structures. optB88-vdW is close kin to rev-vdW-DF2, so their agreement shows little. RPBE has no dispersion, so it binds large fragments too weakly, to the slab and to each other. A star marks what is adsorbed. Energies are electronic, with no zero-point energy unless they say so. PET-MAD ran with D3 dispersion. The slab is Rh72, with its lowest 36 atoms held, in a cell of 1.07 nm² by 25 Å, with a dipole correction. Its k-mesh is 2×2 shifted for structures and 3×3 for energies, which are extrapolated from a Gaussian smearing of 0.2 eV. Each energy had a search for lower electronic states. rev-vdW-DF2's also tested for a magnet, and the other methods have spin only where it found one. In a bond or a structure the slab's atoms are marked (s) and the layer's (l), and z is from the slab's highest atom under the layer alone. Atoms count as bonded within 1.22 times the sum of their covalent radii plus 0.1 Å, and hollows of different stacking aren't told apart. Wavenumbers are with the slab held still, so by the reduced mass the stretch of a bond to one of its atoms is too low, by up to about half where that atom is much the lighter. The layer is held still too, so the stretch of a heavy atom's bond to one of its light atoms can be several times too low. The layer's copies are spectators, and whatever the equation names is added to them. Every structure has that same count, which stay whole on the slab but are arranged anew, and its energy is taken against the layer alone, as its own search arranged it, which needn't be the lowest way. What is added can squeeze the spectators into the rest of a small cell, which can cost more than on a wide face at this coverage. Only a metal atom that is added, bare or in a complex, may bond to spectators, and not if one of its ligands is their like. Any other bond to one counts as another species, and so as another step. Whether such a layer would form, or last at a process's temperature, isn't tested here.", "the_layer_alone_in_rev-vdW-DF2": {"copies_by_their_bonds": {"O to 3 Rh": 6}}, "known_errors": ["Against 9 binding energies of H, O and small molecules on Ru, Rh and Ir, derived from measurements, the mean absolute error was 0.33 eV (29% of the mean size) in rev-vdW-DF2, 0.49 (43%) in r²SCAN+rVV10, 0.33 (29%) in optB88-vdW and 0.29 (25%) in RPBE. In rev-vdW-DF2, all of them were too strong. RPBE's error is mostly that of NH₃ and two alkanes, which it binds too weakly or not at all. In rev-vdW-DF2, 7 differences between them of over 0.2 eV (0.61 on average) were 25% off, and 100% had the right sign. So rev-vdW-DF2 missed our pass mark (0.2 eV and 25%, with differences under 50% off and 85% right in sign). Trends between faces are barely tested. No measured case had a halogen, a precursor or a large ligand, or was on Mo or a compound.", "No measured case had B, Si, P, a bare cluster or a C–C scission, and the error in an energy of formation grows with each atom.", "That check is of clean faces. Among spectators only two values were checked, water's binding among O on Ru and CO's barrier to burning among O on Rh (with 0.44 of a layer, against the measured 0.5), and the mean absolute error was 0.18 eV (20% of the mean size) in rev-vdW-DF2, 0.33 (37%) in r²SCAN+rVV10, 0.18 (21%) in optB88-vdW and 0.27 (30%) in RPBE. These are too few for a pass.", "A lower arrangement may exist. A fragment that is no step's reactant has seldom had such a start.", "Of 161 random states and tops on covered faces, a search twice as long from another seed found one lower by over 0.1 eV for 29 (18%), by 1.12 eV at most, and only a higher one for 25. It found one for 1 of the 2 that had none.", "In 14 random cases with no spin in the narrower cells, VASP's r²SCAN+rVV10 gave the saddles' heights over their two ends within 0.008 eV of this program's on average (1.0% of their mean size), and 0.04 eV at worst."], "search": "The learned potential PET-MAD relaxed 68 starts, and then 32 changes to the lowest. Some were set aside, as a spectator rose out of contact with the slab (3 starts); it bonded to a spectator (2 starts). Another learned potential relaxed the lowest again. DFT relaxed 3 of the proposed structures.", "reaction": "2 CH4(g) + H2O(g) → CCO* + 5 H2(g)", "its_energy_eV": {"covered": {"rev-vdW-DF2": 2.82, "r²SCAN+rVV10": 3.17, "optB88-vdW": 2.87, "RPBE": 3.7, "range": "0.88 eV, 28% of their mean size (0.35 eV without RPBE)", "signs": "agree"}, "clean": {"rev-vdW-DF2": 2.47, "r²SCAN+rVV10": 2.71, "optB88-vdW": 2.52, "RPBE": 3.3}}, "rise_from_the_clean_face_eV": {"rev-vdW-DF2": 0.34, "r²SCAN+rVV10": 0.46, "optB88-vdW": 0.35, "RPBE": 0.4, "range": "0.12 eV, 31% of their mean size (0.12 eV without RPBE)", "signs": "agree"}, "in_rev-vdW-DF2": {"bonded": "C to 4 Rh; C to 1 Rh", "bonded_on_the_clean_face": "C to 3 Rh; C to 2 Rh", "bonds_to_the_slab_Å": {"C1–Rh(s)": [2.06, 2.1, 2.11, 2.13], "C2–Rh(s)": [2.06]}, "own_bonds_Å": {"C1–C2": 1.47, "C2–O3": 1.19}, "bader_charge_e": -0.5, "bader_charges_e": {"C1": -0.39, "C2": 0.91, "O3": -1.02}, "work_function_eV": {"the_layer_alone": 5.67, "with_it": 5.98}, "wavenumbers_cm-1": "71 186 260 382 411 542 551 886 1739", "to_the_nearest_spectators_Å": ["C1–O(l) 3.07", "C2–O(l) 3.59", "C2–O(l) 3.68"], "structure_Å": "C1 0.00 0.00 -0.10; C2 0.75 0.97 0.71; O3 0.91 1.25 1.86; Rh(s) -0.69 1.24 -1.68; Rh(s) 1.35 -0.47 -1.64; Rh(s) 0.03 -2.06 -0.07; Rh(s) -2.08 -0.32 -0.04; Rh(s) 1.67 2.03 -0.80; O(l) -2.51 1.73 0.25; O(l) 4.34 1.08 0.82; O(l) 0.46 4.64 0.74"}, "run_times": ["a search for a fragment's layers with the learned potential PET-MAD (97 atoms): 5,657 s on 16 vCPUs (AMD EPYC).", "anneals by molecular dynamics, and relaxations with a learned potential, and not DFT (78 atoms): 107 s on one shared H100.", "relaxations with a learned potential, and not DFT, 2 runs (78 to 81 atoms): 2 s each on one shared H100.", "rev-vdW-DF2 relaxation of a slab in our DFT code, 8 runs (78 to 81 atoms): 67 to 448 s each on 16 vCPUs (AMD EPYC, Intel Xeon).", "rev-vdW-DF2 single point on a slab in our DFT code, with a search for lower electronic states, 3 runs (78 to 81 atoms): 56 to 482 s each on 16 vCPUs (AMD EPYC, Intel Xeon).", "a search for a fragment's poses with the learned potential PET-MAD (75 atoms): 156 s on 16 vCPUs (AMD EPYC).", "a search for a fragment's poses among spectators with the learned potential PET-MAD (81 atoms): 354 s on 16 vCPUs (Intel Xeon).", "r²SCAN+rVV10 single point on a slab in our DFT code, with a search for lower electronic states, 2 runs (78 to 81 atoms): 267 to 519 s each on 16 vCPUs (AMD EPYC, Intel Xeon).", "optB88-vdW single point on a slab in our DFT code, with a search for lower electronic states, 2 runs (78 to 81 atoms): 75 to 112 s each on 16 vCPUs (AMD EPYC, Intel Xeon).", "RPBE single point on a slab in our DFT code, with a search for lower electronic states, 2 runs (78 to 81 atoms): 65 to 69 s each on 16 vCPUs (AMD EPYC).", "rev-vdW-DF2 force constants of an adsorbate by finite differences in our DFT code (81 atoms): 316 s on 16 vCPUs (AMD EPYC)."]}